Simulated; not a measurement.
{"formula": "HgMnTeO6", "space_group": "P312", "property": "magnetocrystalline anisotropy and orbital moments", "method": {"name": "r²SCAN with spin–orbit coupling, in the projected form, by second variation", "program": "dft", "known_error": "On insulators with first-row d³ or high-spin d⁵ ions in our tests, it missed the measured anisotropy by up to 0.35 meV per magnetic atom. On eight of those in the DFT code, second variation missed by up to 0.13 meV, which was half of that crystal's measured value, and gave the wrong sign for one with a tiny anisotropy. r²SCAN has no unique form for spins that can tilt. On 60 random magnets with small cells, in the DFT code but with older PAW data and coarser k-meshes, the spin–orbit part in its multicollinear form, which we trust less, differed from the projected form's by a median of 21%, and had the other sign for 6. In the projected form, second variation came within 10% of self-consistent runs for 56 of the 58 of those that had both."}, "notes": ["With so heavy an element, second variation can be a third off a self-consistent result.", "The anisotropy is for 0 K, and includes the dipolar energy. We haven't tested the orbital moments against measurements.", "The remaining notes are on the crystal's structure and ground state.", "In our tests on oxides, the gap in r²SCAN with a U missed measured ones by 0.5 eV on average, and was about as often too wide as too narrow.", "r²SCAN+U can choose the wrong magnetic order, or give one to a crystal that really has none."], "caution": "Some of these results are doubtful; see the notes after them.", "structure": {"cell": {"a": 5.083, "c": 4.961}, "sites": [["Hg", "1a", 0, 0, 0], ["Mn", "1d", "1/3", "2/3", 0.5], ["Te", "1f", "2/3", "1/3", 0.5], ["O", "6l", 0.0038, 0.3755, 0.7126]], "relaxed_in": "r²SCAN+U (U = 1.7 eV on Mn)", "starting_structure": "a calculated one from the Alexandria database"}, "values": {"anisotropy_constant_MJ_per_m3": 0.034, "anisotropy_energy_meV_per_magnetic_atom": 0.024, "easy_axis": "c", "direction_is_clear_of_the_known_error": false, "spin_magnetisation_T": 0.31, "orbital_moments_μB": {"spins along c": {"Mn": -0.017}, "spins along [1 −1 0]": {"Mn": -0.017}}}, "ground_state": {"method": "r²SCAN+U", "program": "dft", "energy_above_hull_meV_per_atom": 0, "magnetic_order": "ferromagnetic"}, "notes_on_the_results": {"notes": ["Spin–orbit coupling is added to the collinear state by second variation. In r²SCAN the spin moments within atomic spheres are Mn 2.51 μB. This calculation leaves out the U, so its moments and gap differ from the ground state's. Without spin–orbit coupling, and on a rough k-mesh, the gap is about 1.7 eV.", "The easy axis comes out as c. Spins at right angles to it, along [1 −1 0], cost 0.0238 meV per magnetic atom more, so K = 0.0343 MJ/m³, to within about 0.0077 from the k-points and their smearing. K is less than semilocal functionals usually miss by in an insulator, so which direction is easier isn't settled.", "In meV per magnetic atom, the energy along [1 −1 0] less that along c is made of +0.0249 from spin–orbit coupling in second variation and −0.0012 from the dipolar fields between the atoms (without a sample's shape). Half the change in each element's spin–orbit energy is Hg −0.0315, Mn +0.0434, Te +0.0054, O +0.0071. That splits what two elements cause together equally between them, and would add up to the first part if second order were exact.", "Orbital moments are means over a site's atoms, projected on orthogonalised (Löwdin) atomic orbitals, in second variation, and positive where parallel to the atom's spin.", "The anisotropy field 2|K|/M would be 0.274 T and the hardness 0.66, but no field, magnetic hardness or energy product is given as a value, since K's sign isn't settled.", "The dipolar part is summed over the spin density of the run without spin–orbit coupling. It leaves out each atom's field on itself, taking an atom to be all the points that lie nearest to it. With touching spheres as the atoms, it would be +0.0018 meV per magnetic atom, in place of −0.0012.", "In its projected form, r²SCAN sees the spin density only along the direction that is being tested, so a tilt of the spins away from that direction has no exchange field.", "The finest k-mesh has 768 points, with a smearing of 0.05 eV. The directions are compared by their free energies at that smearing. The PAW data and the cutoff, of 594 eV, are the defaults of the DFT code."]}, "run_times": {"this_property": ["r²SCAN single point (9 atoms, 96 k-points, spin-polarised): 11 s on 4 vCPUs (Intel Xeon).", "NumPy and SciPy, dipolar sum over the spin density: 4 s on 4 vCPUs (Intel Xeon).", "r²SCAN single point with force-theorem magnetic anisotropy, continued from the converged state (9 atoms, 96 k-points, 768-point k-mesh for the non-self-consistent bands, spin-polarised): 66 s on 4 vCPUs (Intel Xeon).", "Together these used 5.4 vCPU-minutes."]}}